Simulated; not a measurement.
{"formula": "HfMo", "space_group": "Imma", "property": "plasma frequency and Fermi velocity", "method": {"name": "r²SCAN", "program": "The DFT code and BoltzTraP2 26.3.1", "known_error": "In our tests on 28 metals, its plasma frequencies missed the measured ones by 13% in the median and were mostly too high, most of all in the magnets Fe and FeSn, at 1.7 and 2.6 times the measured."}, "notes": ["BoltzTraP2 interpolated the bands from 3112 irreducible k-points. The sums over the Fermi surface are at 300 K, without spin–orbit coupling. The plasma frequency is Drude's, unscreened. All electrons are taken to have one mean free path λ, which isn't calculated. Correlations that make electrons heavier are left out."], "values": {"plasma_frequency_eV": 5.04, "rms_fermi_velocity_1e5_m_per_s": 4.69, "resistivity_times_mean_free_path_1e-16_ohm_m2": 9.51, "lowest_plasma_frequency_eV": 4.07, "highest_plasma_frequency_eV": 6.42, "resistivity_times_mean_free_path_along_best_axis_1e-16_ohm_m2": 5.86, "resistivity_times_mean_free_path_along_worst_axis_1e-16_ohm_m2": 14.9}, "structure": {"cell": {"a": 3.295, "b": 4.707, "c": 9.5}, "sites": [["Hf", "4e", 0, 0.25, 0.1141], ["Mo", "4e", 0, 0.25, 0.6439]], "relaxed_in": "r²SCAN", "starting_structure": "a calculated one from the Alexandria database"}, "ground_state": {"method": "r²SCAN", "program": "dft", "energy_above_hull_meV_per_atom": 47, "magnetic_order": "none"}, "notes_on_the_results": {"notes": ["The plasma frequency is 6.42 eV along a, 4.30 along c and 4.07 along b, with a root mean square of 5.04. On their own k-mesh, these sums have 0.81 states per eV and atom at the Fermi level.", "The resistivity times λ is 5.86 × 10⁻¹⁶ Ω m² along a, 12.9 along c and 14.9 along b, with a harmonic mean of 9.51."]}, "run_times": {"this_property": ["r²SCAN single point with band energies, 5 runs (4 atoms, 648 k-points): from 10 s (bands at 171 k-points) to 16 s (bands at 320 k-points) on 4 vCPUs, summing to 69 s.", "r²SCAN single point with band energies, 3 runs (4 atoms, 648 k-points): from 7 s (bands at 1,173 k-points) to 11 s (bands at 1,556 k-points) on 16 vCPUs (AMD EPYC), summing to 28 s.", "BoltzTraP2, band interpolation and Boltzmann transport, 4 runs (4 atoms, 5 bands): from 5 s (171 irreducible k-points) to 62 s (3,112 irreducible k-points) on 4 vCPUs (AMD EPYC), summing to 84 s.", "Together these used 18 vCPU-minutes."]}}